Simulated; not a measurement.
{"title": "Selective deposition: binding and first reactions of SiH₃(NSi₂H₆) [trisilylamine] on bare W(110)", "notation": "A star marks what is bound to the surface. NSi₂H₆ is disilylamido.", "series": [{"series": "Selective deposition: SiH₃(NSi₂H₆) [trisilylamine] on each surface", "what_changes": "the surface"}, {"series": "Selective deposition: each precursor on bare W(110)", "what_changes": "the precursor"}], "method": {"slab": "The slab was cut from the bulk crystal, with 4 atomic layers. The lowest 2 are held at the bulk's places. For this record DFT relaxed all but the 32 held atoms of the slab's 64 (W₆₄), in a periodic cell of 10.95 by 10.95 Å at 109° (1.13 nm²) that is 27.5 Å high.", "dft": "Plane-wave PAW DFT, with a cutoff of 510 eV (around which the plane waves fade out), a 3×3 mesh of k-points centred on Γ, Gaussian smearing of 0.2 eV and a dipole correction. Each gas is one molecule in a box, at the same cutoff. Structures were converged on r²SCAN+rVV10's own forces, to 0.03 eV/Å unless a doubt says otherwise, by our optimiser, in which a learned potential only chooses the next point. Each energy is then a single point with a search for lower electronic states, magnetic ones included. The values in optB88-vdW, rev-vdW-DF2 and RPBE are such single points on r²SCAN+rVV10's structures, and not those methods' own minima or saddles. RPBE has no dispersion term, so can put a state that dispersion binds, as it does a large adsorbed molecule, far too high.", "search_for_poses": "Poses of the whole molecule were proposed by the learned potential PET-MAD-S 1.6.0 and another learned potential, from 240 starts and by brief heating. DFT relaxed 3 of the lowest. The bound state is the lowest that stayed whole, of those and of the reactions' own starts, and a lower one may exist.", "search_for_reactions": "The sorts of reaction were chosen by rule, from the molecule's groups and the face's sites. Each was searched with the potential PET-MAD (PET-MAD-S 1.6, learned from r²SCAN without spin), with D3(BJ) added, from many docked starts at a few sites of each kind and from the lowest poses, by climbing from half-made bonds and by driving them. DFT followed the likeliest paths of the likeliest sorts, going by their tops and by how firmly their products are held. A product is its own path's, and a lower one may lie at another site. A saddle has a negative curvature in DFT, and was followed down on both sides. No barrier was searched for between the gas, the bound state and a path's own start. A lower path, or another reaction altogether, may exist.", "warnings": "The optimiser's points go through the program's interface for dynamics, which can warn of a trajectory's energy whenever the search jumps to an unrelated structure. A real change of electronic state at a given structure shows against its single point, and is then listed as a doubt.", "states": "All of these are r²SCAN+rVV10's, unless a key names another method. An atom's number is its place in the cell, and a bonded neighbour is any atom within about 1.3 times the sum of the covalent radii, which at a saddle can be a mere contact. Energies count from the surface before the step, with any arriving gas far away. An imaginary wavenumber is from DFT's curvature along a direction that the optimiser's model gave, so its size is a lower limit. Where a molecule has no bound empty level, its LUMO is a state of its box. A d band's centre is taken from 10 eV below the Fermi level to 5 eV above. The dipole is the whole cell's, and is positive where its positive end is on top. Lists of vibrations hold the other atoms still, and so can give a smaller imaginary one. Positions are those of the molecule and the atoms that hold it, with the vacuum along +z."}, "known_errors": ["This method's transition states missed our check against measurements: r²SCAN+rVV10 put 18 of 19, mostly of small molecules on silicon and metals, lower against the gas than experiments do, and was off by 0.38 eV on average (76% of their mean size, or 3.7 decades in a rate at 250 °C), and rev-vdW-DF2 by 0.30 eV (59%). A second check judged r²SCAN+rVV10's mean errors by pass marks that we fixed beforehand. Its measurements are mostly of small molecules, and its desorptions mostly of weakly bound ones, near 200 K. The 55 free-energy barriers to desorption from metals were 22% off, mostly too high, which passes, but is no better than guessing one value for all (rev-vdW-DF2 was 30% off, mostly too low, and misses). Without Au and Ag r²SCAN+rVV10's error is 32%, which would miss. The 31 on bare oxides and graphite were 18% off, which passes (rev-vdW-DF2 was 29% off, and misses). The 20 prefactors of desorption were 1.5 decades off, mostly too high, which only just passes, but is no better than guessing one value for all. The 16 free-energy barriers to a first reaction on metals were 26% off, mostly too low, which misses (rev-vdW-DF2 was 26% off, mostly too low, and misses). The 14 free-energy barriers to a layer's decomposition on metals were 51% off, mostly too high, which misses, and is no better than guessing one value for all (rev-vdW-DF2 was 50% off, and misses). The worst was four times too high, in a perfect layer that left its fragments no free site, and 3 more layers gave no value. The 10 chances that a precursor reacts at a collision were 4.2 decades off, too high in 8, which misses, and is no better than guessing one value for all (rev-vdW-DF2 was 4.0 decades off, too high in 8, and misses). About half of those references are our estimates from the dose that saturates a face, whereas the calculation is for its best site. The 12 chances that H₂ or CH₄ reacts at a collision with a metal were 1.6 decades off, too high in 12, which passes (rev-vdW-DF2 was 1.0 decades off, too high in 10, and passes). The 43 full layers' densities were 27% off, which misses. On metals the outcome was right for 42 of 43 molecules that react on heating, and 18 of 27 that leave whole, which misses. Another 5 of its slowest cases hadn't ended. No rate was checked for a precursor of Mo, Ru or Hf, on a native oxide, or for any precursor on a layer.", "In r²SCAN+rVV10, 39 bound states moved by 0.02 eV on average (1% of the binding), and by 0.2 eV at most. The tops of 34 fastest reactions moved by 0.11 eV (11% of the barrier): four were lower by 0.1 to 0.5 eV, and three were higher, the worst by 0.8 and 1.2 eV. Once a slower reaction's top fell by 0.5 eV, which made it the fastest. Both searches share their potentials and their rules for sites, so they can miss the same path.", "Outside the rates, energies are electronic ones, extrapolated to no smearing, with no zero-point, thermal or entropy terms and no spin–orbit coupling. They hold for this slab and coverage, and the slab's size wasn't varied for this case.", "The face is one ideal slab, without steps, defects or impurities other than any that its description names, and it carries one such molecule in each cell.", "These are calculated steps on ideal slabs, and no forecast of whether or where a film grows, even where the methods agree. A rule that we built on such steps called 22 of 50 published cases of selective deposition rightly (44%), where always saying “no selectivity” gets 25."], "binding": {"value": {"quantity": "adsorption energy, which is negative where it binds. With its sign turned it's the barrier to desorption, if none lies in the way of adsorption", "eV": {"r²SCAN+rVV10": -6.92, "optB88-vdW": -5.37, "rev-vdW-DF2": -5.99, "RPBE": -4.45}, "agreement": "The slab's 3 methods with dispersion agree on the sign, and span 1.55 eV, or 22% of r²SCAN+rVV10's value. RPBE, without dispersion, has the same sign as r²SCAN+rVV10."}, "relaxed_poses_above_the_lowest_in_r²SCAN+rVV10_eV": "0.00 (it reacted), 0.00 (it reacted), 0.39. These are the relaxations' own energies, before any search for a lower magnetic state.", "held_by": "7 bonds between its Si and the face's W, 6 bonds between its H and the face's W and 1 bond between its N and the face's W", "shortest_distances_Å": {"its Si to the face's W": 2.52, "its H to the face's W": 1.82, "its N to the face's W": 2.26}, "its_most_stretched_bond": "Si–H, by 19%", "states": {"the surface alone": {"bonded_neighbours_Å": {"W53": "10 W at 2.68 to 3.16", "W58": "10 W at 2.68 to 3.16"}, "bader_charges_e": {"W53": -0.06, "W58": -0.06}, "work_function_eV": 4.99, "d_band_centres_from_the_fermi_level_eV": {"W53": -0.2, "W58": -0.2}, "dipole_e_Å": 0.06}, "the free molecule": {"bonded_neighbours_Å": {"Si65": "H68 1.48, H67 1.48, H66 1.48, N70 1.73", "Si71": "H77 1.48, H75 1.48, H76 1.48, N70 1.73"}, "bader_charges_e": {"Si65": 2.91, "Si71": 2.91}, "homo_lumo_gap_eV": {"r²SCAN+rVV10": 5.72}}, "the bound molecule": {"bonded_neighbours_Å": {"W53": "H66 1.82, Si65 2.52, 10 W at 2.71 to 3.17", "W58": "H77 1.82, Si71 2.52, 10 W at 2.71 to 3.17", "Si65": "H67 1.48, H68 1.71, H66 1.77, N70 1.83, W53 2.52, W56 2.66", "Si71": "H75 1.48, H76 1.71, H77 1.77, N70 1.83, W58 2.52, W62 2.66"}, "bader_charges_e": {"W53": 0.17, "W58": 0.17, "Si65": 2.04, "Si71": 2.04, "sum over the atoms from the gas": -1.58}, "work_function_eV": 4.63, "dipole_e_Å": 0.28}}, "vibrations": {"method": "r²SCAN+rVV10, harmonic, with imaginary wavenumbers written as negative", "moving_atoms": "H9NSi3", "zero_point_energy_less_the_reactants_eV": -0.13, "wavenumbers_per_cm": [2192, 2186, 2183, 1645, 1636, 1625, 1624, 1533, 1529, 1222, 1174, 1112, 1106, 858, 834, 828, 810, 780, 698, 665, 658, 611, 607, 572, 568, 552, 469, 456, 447, 439, 397, 326, 324, 320, 274, 235, 190, 160, 155]}, "positions_Å": "W53 -4.59 5.19 12.68; W56 -3.64 2.61 12.73; W57 -1.81 5.15 12.62; W58 -2.78 7.76 12.68; W60 -0.87 2.56 12.70; W61 0.95 5.13 12.70; W62 -0.02 7.73 12.73; Si65 -3.42 4.33 14.74; H66 -4.59 5.63 14.45; H67 -3.92 4.16 16.13; H68 -3.26 2.64 14.54; Si69 -0.31 4.09 14.68; N70 -1.79 5.14 14.88; Si71 -1.58 6.95 14.74; H72 -1.02 2.56 14.51; H73 0.90 5.27 14.51; H74 0.19 3.74 16.03; H75 -1.58 7.47 16.13; H76 0.07 7.35 14.54; H77 -3.19 7.61 14.44"}, "reactions": [{"sort": "scission of its Si–H bond", "equation": "SiH₃(NSi₂H₆) → SiH₂(NSi₂H₆)* + H* (path 1 of 2)", "reacting_bonds": {"where_the_path's_search_began": "with the molecule's Si brought to a W atom bonded to ten W, and its H to a W atom bonded to ten W", "bonds_to_break": ["Si65–H66"], "pairs_that_the_search_drew_together": ["Si65–W56", "H66–W53"]}, "outcome": "One saddle was found on the path.", "values": [{"quantity": "barrier, from the bound molecule to the highest saddle", "eV": {"r²SCAN+rVV10": 0.0, "optB88-vdW": 0.0, "rev-vdW-DF2": 0.0, "RPBE": 0.0}, "agreement": "The slab's 3 methods with dispersion span 0.00 eV."}, {"quantity": "energy of the highest saddle, from the reactants apart", "eV": {"r²SCAN+rVV10": -6.92, "optB88-vdW": -5.37, "rev-vdW-DF2": -5.99, "RPBE": -4.45}, "agreement": "The slab's 3 methods with dispersion agree on the sign, and span 1.55 eV, or 22% of r²SCAN+rVV10's value. RPBE, without dispersion, has the same sign as r²SCAN+rVV10."}, {"quantity": "reaction energy with all the products on the surface, from the reactants apart", "eV": {"r²SCAN+rVV10": -7.32, "optB88-vdW": -5.75, "rev-vdW-DF2": -6.37, "RPBE": -4.8}, "agreement": "The slab's 3 methods with dispersion agree on the sign, and span 1.57 eV, or 21% of r²SCAN+rVV10's value. RPBE, without dispersion, has the same sign as r²SCAN+rVV10."}], "notes": ["In the potential, 10 of the 19 paths that were found reached the product with no saddle."], "states": [{"state": "the path's start", "is": "a minimum", "energy_eV": -6.92, "lengths_Å": {"Si65–H66": 1.77, "Si65–W56": 2.66, "H66–W53": 1.82}, "bonded_neighbours_Å": {"W53": "H66 1.82, Si65 2.52, 10 W at 2.71 to 3.17", "W56": "H68 1.85, Si65 2.66, 10 W at 2.73 to 3.19", "Si65": "H67 1.48, H68 1.71, H66 1.77, N70 1.83, W53 2.52, W56 2.66", "H66": "Si65 1.77, W53 1.82"}, "bader_charges_e": {"W53": 0.17, "W56": 0.19, "Si65": 2.04, "H66": -0.52, "sum over the atoms from the gas": -1.58}, "work_function_eV": 4.63, "dipole_e_Å": 0.28, "other_bonds_since_the_reactants": "W53–Si65, W56–H68, W57–Si69, W57–N70, W58–Si71, W58–H77, W60–Si69, W60–H72 and 4 more formed"}, {"state": "the saddle", "is": "a saddle", "energy_eV": -6.92, "lengths_Å": {"Si65–H66": 1.9, "Si65–W56": 2.68, "H66–W53": 1.8}, "imaginary_wavenumber_per_cm": 291, "bonded_neighbours_Å": {"W53": "H66 1.80, Si65 2.50, 10 W at 2.72 to 3.17", "W56": "H68 1.87, Si65 2.68, 10 W at 2.74 to 3.19", "Si65": "H67 1.48, H68 1.68, H66 1.90, N70 1.83, W53 2.50, W56 2.68", "H66": "W53 1.80, Si65 1.90"}, "bader_charges_e": {"W53": 0.17, "W56": 0.19, "Si65": 1.93, "H66": -0.42, "sum over the atoms from the gas": -1.6}, "work_function_eV": 4.63, "dipole_e_Å": 0.28, "other_bonds_since_the_reactants": "W56–H68, W57–Si69, W57–N70, W58–Si71, W58–H77, W60–Si69, W60–H72, W61–Si69 and 3 more formed"}, {"state": "the path's end", "is": "a minimum", "energy_eV": -7.32, "lengths_Å": {"Si65–H66": 3.1, "Si65–W56": 2.7, "H66–W53": 1.9}, "bonded_neighbours_Å": {"W53": "H66 1.90, Si65 2.50, 10 W at 2.69 to 3.17", "W56": "H68 1.93, Si65 2.70, 10 W at 2.72 to 3.19", "Si65": "H67 1.49, H68 1.64, N70 1.83, W53 2.50, W56 2.70, W57 2.75", "H66": "W53 1.90, W54 2.03, W49 2.05"}, "bader_charges_e": {"W53": 0.21, "W56": 0.16, "Si65": 1.76, "H66": -0.48, "sum over the atoms from the gas": -1.86}, "work_function_eV": 4.62, "dipole_e_Å": 0.28, "other_bonds_since_the_reactants": "W49–H66, W53–Si65, W54–H66, W56–H68, W57–Si65, W57–N70, W58–Si71, W58–H77 and 6 more formed"}], "vibrations_at_its_top": {"method": "r²SCAN+rVV10, harmonic, with imaginary wavenumbers written as negative", "moving_atoms": "H9NSi3", "zero_point_energy_less_the_reactants_eV": -0.16, "wavenumbers_per_cm": [2192, 2187, 2182, 1695, 1641, 1625, 1622, 1542, 1465, 1229, 1208, 1169, 1088, 893, 834, 808, 781, 701, 682, 662, 645, 618, 605, 581, 548, 480, 452, 442, 429, 396, 360, 326, 322, 292, 262, 202, 187, 162, -290]}, "positions_Å": {"the saddle": "W53 6.37 5.19 12.67; W56 7.31 2.61 12.74; W57 9.14 5.16 12.62; W58 8.18 7.76 12.68; W60 10.08 2.56 12.70; W61 11.90 5.13 12.70; W62 10.93 7.73 12.73; Si65 7.51 4.38 14.74; H66 6.26 5.76 14.38; H67 6.98 4.27 16.12; H68 7.69 2.71 14.57; Si69 10.63 4.09 14.68; N70 9.16 5.15 14.89; Si71 9.39 6.95 14.74; H72 9.91 2.57 14.51; H73 11.85 5.27 14.51; H74 11.14 3.73 16.03; H75 9.40 7.48 16.13; H76 11.04 7.36 14.53; H77 7.79 7.62 14.45", "the path's end": "W49 3.65 5.16 12.66; W53 6.37 5.15 12.66; W54 5.45 7.76 12.68; W56 7.31 2.61 12.75; W57 9.13 5.16 12.63; W58 8.18 7.75 12.70; W60 10.08 2.55 12.69; W61 11.90 5.14 12.69; W62 10.92 7.73 12.73; Si65 7.54 4.41 14.75; H66 5.12 6.08 13.76; H67 6.95 4.47 16.11; H68 7.65 2.78 14.64; Si69 10.67 4.07 14.68; N70 9.21 5.13 14.89; Si71 9.41 6.94 14.75; H72 9.89 2.57 14.50; H73 11.86 5.27 14.50; H74 11.19 3.70 16.02; H75 9.42 7.46 16.14; H76 11.06 7.36 14.53; H77 7.78 7.55 14.47"}}, {"sort": "scission of its Si–NSi₂H₆ bond", "equation": "SiH₃(NSi₂H₆) → SiH₃* + NSi₂H₆*", "reacting_bonds": {"where_the_path's_search_began": "with the molecule's Si brought to a W atom bonded to ten W, and its N to a W atom bonded to ten W", "bonds_to_break": ["Si65–N70"], "pairs_that_the_search_drew_together": ["Si65–W63", "N70–W62"]}, "outcome": "One saddle was found on the path.", "doubts": ["Some of these results are doubtful; see the notes after them."], "values": [{"quantity": "barrier, from the bound molecule to the highest saddle", "eV": {"r²SCAN+rVV10": 0.58, "optB88-vdW": 0.52, "rev-vdW-DF2": 0.54, "RPBE": 0.54}, "agreement": "The slab's 3 methods with dispersion span 0.06 eV, or 10% of r²SCAN+rVV10's value."}, {"quantity": "energy of the highest saddle, from the reactants apart", "eV": {"r²SCAN+rVV10": -6.34, "optB88-vdW": -4.84, "rev-vdW-DF2": -5.45, "RPBE": -3.91}, "agreement": "The slab's 3 methods with dispersion agree on the sign, and span 1.50 eV, or 24% of r²SCAN+rVV10's value. RPBE, without dispersion, has the same sign as r²SCAN+rVV10."}, {"quantity": "reaction energy with all the products on the surface, from the reactants apart", "eV": {"r²SCAN+rVV10": -6.46, "optB88-vdW": -4.98, "rev-vdW-DF2": -5.55, "RPBE": -4.03}, "agreement": "The slab's 3 methods with dispersion agree on the sign, and span 1.48 eV, or 23% of r²SCAN+rVV10's value. RPBE, without dispersion, has the same sign as r²SCAN+rVV10."}], "states": [{"state": "the saddle", "is": "a saddle", "energy_eV": -6.34, "lengths_Å": {"Si65–N70": 2.63, "Si65–W63": 2.47, "N70–W62": 2.15}, "imaginary_wavenumber_per_cm": 157, "bonded_neighbours_Å": {"W62": "N70 2.15, 10 W at 2.74 to 3.19, Si69 2.77, Si71 2.77, Si65 3.04", "W63": "H66 1.81, Si65 2.47, 10 W at 2.70 to 3.21", "Si65": "H67 1.48, H66 1.70, H68 1.70, W58 2.47, W63 2.47, W59 2.79, W62 3.04", "N70": "Si71 1.75, Si69 1.75, W62 2.15"}, "bader_charges_e": {"W62": 0.49, "W63": 0.18, "Si65": 1.39, "N70": -2.11, "sum over the atoms from the gas": -1.81}, "work_function_eV": 4.64, "dipole_e_Å": 0.27, "other_bonds_since_the_reactants": "W50–Si71, W50–H76, W51–Si71, W51–H77, W57–Si69, W57–H72, W58–Si65, W58–H68 and 6 more formed, and Si69–H73 parted"}, {"state": "the path's end", "is": "a minimum", "energy_eV": -6.46, "lengths_Å": {"Si65–N70": 3.26, "Si65–W63": 2.58, "N70–W62": 2.08}, "bonded_neighbours_Å": {"W62": "N70 2.08, 10 W at 2.74 to 3.17, Si69 2.77, Si71 2.77", "W63": "H66 1.85, Si65 2.58, 10 W at 2.71 to 3.16", "Si65": "H67 1.48, H66 1.67, H68 1.67, W59 2.48, W58 2.58, W63 2.58", "N70": "Si71 1.73, Si69 1.73, W62 2.08"}, "bader_charges_e": {"W62": 0.5, "W63": 0.22, "Si65": 1.38, "N70": -2.09, "sum over the atoms from the gas": -1.87}, "work_function_eV": 4.61, "dipole_e_Å": 0.29, "other_bonds_since_the_reactants": "W50–Si71, W50–H76, W51–Si71, W51–H77, W57–Si69, W57–H72, W58–Si65, W58–H68 and 6 more formed, and Si69–H73 and Si71–H76 parted"}], "notes_on_the_results": {"doubts": ["By the path's end, W50–Si71, W50–H76, W51–Si71, W57–Si69, W61–Si69, W61–H73, W62–Si69 and W62–Si71 formed, and Si69–H73 and Si71–H76 parted too. The energies include that."]}}, {"sort": "scission of its Si–H bond", "equation": "SiH₃(NSi₂H₆) → Si₃NH₇* + H* + H*, in which further bonds part too (path 2 of 2)", "reacting_bonds": {"where_the_path's_search_began": "over one W atom", "bonds_to_break": ["Si65–H67"], "pairs_that_the_search_drew_together": ["Si65–W52", "H67–W52"]}, "outcome": "No barrier was found along this path. DFT followed it downhill to the reacted state. It starts 0.30 eV below the reactants apart, with the gas's nearest atom 3.2 Å from one of the surface's.", "doubts": ["Some of these results are doubtful; see the notes after them."], "values": [{"quantity": "reaction energy with all the products on the surface, from the reactants apart", "eV": {"r²SCAN+rVV10": -5.54, "optB88-vdW": -4.52, "rev-vdW-DF2": -4.85, "RPBE": -3.68}, "agreement": "The slab's 3 methods with dispersion agree on the sign, and span 1.02 eV, or 18% of r²SCAN+rVV10's value. RPBE, without dispersion, has the same sign as r²SCAN+rVV10."}], "states": [{"state": "the path's end", "is": "a minimum", "energy_eV": -5.54, "lengths_Å": {"Si65–H67": 2.96, "Si65–W52": 2.54, "H67–W52": 1.89}, "bonded_neighbours_Å": {"W52": "H67 1.89, Si65 2.54, 10 W at 2.70 to 3.25", "Si65": "H66 1.49, H68 1.66, N70 1.76, W52 2.54, W51 2.63", "H67": "W52 1.89, W49 1.98, W64 2.09"}, "bader_charges_e": {"W52": 0.2, "Si65": 1.8, "H67": -0.46, "sum over the atoms from the gas": -1.5}, "work_function_eV": 4.76, "dipole_e_Å": 0.2, "other_bonds_since_the_reactants": "W49–H67, W51–Si65, W51–H68, W58–H72, W62–H72, W63–Si69, W63–H72, W64–H67 and 2 more formed, and Si69–H72 parted"}], "notes_on_the_results": {"doubts": ["By the path's end, W58–H72, W62–H72, W63–Si69, W63–H72 and W64–Si69 formed, and Si69–H72 parted too. The energies include that."]}}], "rates": {"about": "Rates are by transition-state theory, from each named method's energies on r²SCAN+rVV10's structures, with a value for each temperature. The spread is the range of the methods' logarithms. rev-vdW-DF2 and optB88-vdW are close kin, so their agreement shows little. Gases are ideal, with their translation, rigid rotation, symmetry number and spin. Calculated vibrations are r²SCAN+rVV10's harmonic ones, of the whole molecule and of the surface's light atoms that it engages. A small imaginary one counts as real, and any under 50 cm⁻¹ is raised to that. Estimated vibrations come from a rule of ours, which turns a gas's rigid motions into soft vibrations and is fitted to calculated ones, so their prefactors are only typical ones. On 919 calculated states, most of them outside that fit, it misses the free energy's thermal part by 12% on average (about 13-fold in a rate at 280 °C), and by far more with bulky ligands, so it's shifted to match a like calculated state where there is one. Every site is taken to cover 0.2 nm², to match the calculated one, to ignore its neighbours and to trap each molecule that strikes it while it's empty. Desorption follows from that by detailed balance. “At once” marks a constant over kT/h, about 10¹³ s⁻¹, where this theory fails and no spread is given. A reaction's rate is how fast an unreacted site is converted for good, if that were its only reaction. A product can fall back until its by-product leaves, or until a further step uses it up, which is assumed to take a second. Only the time that a site spends unreacted is counted, so a rate can exceed that step's. An H atom that splits off an arriving molecule on a metal is assumed not to return. The rate includes the wait for a molecule, so it can't exceed the collisions, and methods that all reach that limit may still differ on the barrier. Tunnelling, other conformers and a weakly bound molecule's free gliding are left out, so the spread isn't the whole error. These are single steps on an ideal face, and not rates of growth.", "celsius": [150, 250, 350, 450], "gas_pressure_Pa": 10, "log10_collisions_with_a_site_per_second": [4.4, 4.3, 4.3, 4.3], "the_whole_molecule": {"vibrations": "calculated", "entropy_of_adsorption_J_per_mol_K_at_250_C_and_1_bar": -256, "desorption": {"log10_prefactor_per_second_at_250_C": 21.5, "arrhenius_activation_energy_eV_at_250_C": {"r²SCAN+rVV10": 7.04, "rev-vdW-DF2": 6.11, "optB88-vdW": 5.49}, "log10_rate_constant_per_second": {"r²SCAN+rVV10": [-62.4, -46.3, -35.5, -27.6], "rev-vdW-DF2": [-51.3, -37.3, -27.9, -21.1], "optB88-vdW": [-43.9, -31.4, -22.9, -16.8], "spread": [18.5, 14.9, 12.6, 10.8]}}, "log10_share_of_sites_taken_if_it_did_not_react": {"r²SCAN+rVV10": [0.0, 0.0, 0.0, 0.0], "rev-vdW-DF2": [0.0, 0.0, 0.0, 0.0], "optB88-vdW": [0.0, 0.0, 0.0, 0.0], "spread": [0.0, 0.0, 0.0, 0.0]}}, "reactions": [{"equation": "SiH₃(NSi₂H₆) → SiH₂(NSi₂H₆)* + H* (path 1 of 2)", "note": "By r²SCAN+rVV10 at 250 °C its H could return within a second, so its rate holds only if that H is carried off.", "vibrations": "calculated", "over_its_transition_state_from_the_bound_molecule": {"log10_rate_constant_per_second": {"r²SCAN+rVV10": ["at once", "at once", 13.0, 13.0], "rev-vdW-DF2": ["at once", "at once", 13.1, 13.1], "optB88-vdW": ["at once", "at once", 13.1, 13.1], "spread": [null, null, 0.1, 0.1]}}, "log10_reverse_rate_constant_per_second": {"r²SCAN+rVV10": [8.5, 9.4, 10.0, 10.5], "rev-vdW-DF2": [8.8, 9.6, 10.2, 10.6], "optB88-vdW": [8.7, 9.6, 10.2, 10.6], "spread": [0.3, 0.2, 0.2, 0.1]}, "log10_chance_that_a_colliding_molecule_reacts_before_it_leaves": {"r²SCAN+rVV10": [0.0, 0.0, 0.0, 0.0], "rev-vdW-DF2": [0.0, 0.0, 0.0, 0.0], "optB88-vdW": [0.0, 0.0, 0.0, 0.0], "spread": [0.0, 0.0, 0.0, 0.0]}, "log10_rate_per_site_per_second_if_it_were_the_only_reaction": {"r²SCAN+rVV10": [4.4, 4.3, 4.3, 4.3], "rev-vdW-DF2": [4.4, 4.3, 4.3, 4.3], "optB88-vdW": [4.4, 4.3, 4.3, 4.3], "spread": [0.0, 0.0, 0.0, 0.0]}}, {"equation": "SiH₃(NSi₂H₆) → SiH₃* + NSi₂H₆*", "note": "By r²SCAN+rVV10 at 150 °C its product mostly falls back, so its rate rests on the assumed further step, and would be higher if that is quicker, as when its parts move apart on the metal or one of them desorbs.", "vibrations": "calculated and estimated", "over_its_transition_state_from_the_bound_molecule": {"log10_prefactor_per_second_at_250_C": 13.0, "log10_rate_constant_per_second": {"r²SCAN+rVV10": [6.2, 7.5, 8.4, 9.0], "rev-vdW-DF2": [6.6, 7.9, 8.7, 9.3], "optB88-vdW": [6.8, 8.0, 8.8, 9.4], "spread": [0.6, 0.5, 0.4, 0.4]}}, "log10_rate_per_site_per_second_if_it_were_the_only_reaction": {"r²SCAN+rVV10": [-5.7, -4.6, -3.9, -3.4], "rev-vdW-DF2": [-5.4, -4.4, -3.7, -3.3], "optB88-vdW": [-4.7, -3.9, -3.3, -2.9], "spread": [1.0, 0.7, 0.6, 0.5]}}, {"equation": "SiH₃(NSi₂H₆) → Si₃NH₇* + H* + H*, in which further bonds part too (path 2 of 2)", "note": "No barrier was found on the path to its product. By r²SCAN+rVV10 at 150 °C its H could return within a second, so its rate holds only if that H is carried off.", "vibrations": "calculated and estimated", "log10_rate_per_site_per_second_if_it_were_the_only_reaction": {"r²SCAN+rVV10": [-4.7, -1.3, 1.1, 2.7], "rev-vdW-DF2": [-1.8, 1.1, 3.0, 4.1], "optB88-vdW": [1.6, 3.7, 4.3, 4.3], "spread": [6.3, 5.0, 3.2, 1.6]}}]}, "run_times": ["placing of the adsorbate's starts, by geometry alone: 3 s on 4 vCPUs (AMD EPYC).", "relaxations with a learned potential, and not DFT, 2 runs (77 atoms): 1 to 41 s each on one shared H100.", "anneals by molecular dynamics, and relaxations with a learned potential, and not DFT, 4 runs (77 atoms): 35 to 64 s each on one shared H100.", "search for poses with the learned potential PET-MAD-S 1.6.0 and D3 (77 atoms): 570 s on 16 vCPUs (AMD EPYC).", "r²SCAN+rVV10 relaxation, with the learned potential PET-MAD choosing the steps, 4 runs (64 to 77 atoms): 89 to 1,311 s each on 16 vCPUs (AMD EPYC, Intel Xeon).", "r²SCAN+rVV10 single point, with a search for lower electronic states, 10 runs (64 to 77 atoms): 486 to 2,227 s each on 16 vCPUs (AMD EPYC, Intel Xeon).", "r²SCAN+rVV10 relaxation of a molecule in the DFT code, with the learned potential PET-MAD choosing the steps (13 atoms): 54 s on 8 vCPUs (Intel Xeon).", "r²SCAN+rVV10 single point of a molecule in the DFT code, with a search for lower electronic states (13 atoms): 48 s on 8 vCPUs (Intel Xeon).", "search for the step's paths with the learned potential PET-MAD and D3(BJ), 2 runs (77 atoms): 1,006 to 2,170 s each on 16 vCPUs (AMD EPYC).", "r²SCAN+rVV10 search for saddles and their ends in the DFT code, with the learned potential PET-MAD choosing the steps, 3 runs (77 atoms): 890 to 1,556 s each on 32 vCPUs (Intel Xeon).", "rev-vdW-DF2 single point of a molecule in the DFT code, with a search for lower electronic states (13 atoms): 73 s on 8 vCPUs (Intel Xeon).", "optB88-vdW single point of a molecule in the DFT code, with a search for lower electronic states (13 atoms): 73 s on 8 vCPUs (Intel Xeon).", "RPBE single point of a molecule in the DFT code, with a search for lower electronic states (13 atoms): 40 s on 8 vCPUs (Intel Xeon).", "rev-vdW-DF2 single point, with a search for lower electronic states, 3 runs (64 to 77 atoms): 253 to 1,176 s each on 16 vCPUs (AMD EPYC, Intel Xeon).", "optB88-vdW single point, with a search for lower electronic states, 3 runs (64 to 77 atoms): 310 to 444 s each on 16 vCPUs (AMD EPYC).", "RPBE single point, with a search for lower electronic states, 3 runs (64 to 77 atoms): 242 to 931 s each on 16 vCPUs (AMD EPYC, Intel Xeon).", "rev-vdW-DF2 single points on 3 structures in the DFT code, with a search for lower electronic states, 2 runs (77 atoms): 1,018 to 1,021 s each on 16 vCPUs (AMD EPYC).", "optB88-vdW single points on 3 structures in the DFT code, with a search for lower electronic states, 2 runs (77 atoms): 2,831 to 2,860 s each on 16 vCPUs (Intel Xeon).", "RPBE single points on 3 structures in the DFT code, with a search for lower electronic states, 2 runs (77 atoms): 2,686 to 4,205 s each on 16 vCPUs (Intel Xeon).", "r²SCAN+rVV10 force constants by finite differences in the DFT code, 3 runs (77 atoms): 2,858 to 3,703 s each on 16 vCPUs (AMD EPYC).", "r²SCAN+rVV10 force constants by finite differences in the DFT code (13 atoms): 1,995 s on 8 vCPUs (Intel Xeon)."]}